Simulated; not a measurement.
{"formula": "CoPt3", "space_group": "Pm-3m", "property": "the elastic constants, and the bulk, shear and Young's moduli", "method": {"name": "small strains, starting from the crystal as relaxed in revTPSS", "program": "VASP 6.6.1", "run_in": "revTPSS", "as_run": ["VASP strained the relaxed crystal, in revTPSS."], "in_general": "The cell is strained slightly along each independent direction, its atoms are relaxed, and the elastic constants are read from the stresses, in the ground state's own method and magnetic order. The moduli are Hill's means for a dense polycrystal at 0 K. They say how a perfect crystal gives at first, and nothing of when it yields or breaks. Our DFT code, VASP or ABINIT gives the forces and stresses, and our own scripts fit the constants to them. Outside our DFT code they also relax the atoms, and they correct VASP's stress for its cutoff."}, "notes": ["VASP strained the relaxed crystal, in revTPSS."], "values": {"bulk_modulus_in_GPa": null, "shear_modulus_in_GPa": null, "Young's_modulus_in_GPa": null}, "structure": {"cell": {"a": 3.84}, "sites": [["Co", "1a", 0, 0, 0], ["Pt", "3c", 0, 0.5, 0.5]], "relaxed_in": "revTPSS", "starting_structure": "a measured one from the Crystallography Open Database"}, "notes_on_the_results": {"notes": ["Stiffness: no result. A strained cell's calculation didn't finish."]}, "run_times": {"this_calculation": ["The learned potential PET-OMat, finite-difference Hessian to precondition DFT's relaxation, 2 runs (4 atoms): 1 s each on 4 vCPUs (Intel Xeon).", "VASP, revTPSS relaxation in a fixed cell for the elastic constants (4 atoms, 19×19×19 k-mesh, spin-polarised, 1 step): 4.4 h on 32 vCPUs (AMD EPYC).", "VASP, revTPSS relaxation in a fixed cell for the elastic constants, unfinished (4 atoms, 19×19×19 k-mesh, spin-polarised): 5.0 h on 32 vCPUs (AMD EPYC).", "Together these used 300 vCPU-hours."]}}